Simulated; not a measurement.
{"formula": "GeSe", "space_group": "R-3m", "property": "Seebeck coefficient against doping and temperature", "of": {"carriers": "electrons"}, "method": {"name": "Boltzmann equation at a constant relaxation time, on r²SCAN's bands with spin–orbit coupling and without rVV10", "program": "The DFT code and BoltzTraP2 26.3.1", "known_error": "In our tests on six undoped semimetals at 300 K, it had the wrong sign in four, and missed the measured coefficients by 9 to 177 μV/K. In later tests with the DFT code on ScAs and WSi₂, whose bands overlap by over 1 eV, it had the right signs, and missed their small coefficients by up to 7 μV/K. In our tests on 18 doped crystals with gaps under 1 eV in r²SCAN, it missed 76 measured coefficients by 24 μV/K in the median, and nine in ten by under 100."}, "notes": ["BoltzTraP2 interpolated the bands from 407 k-points that symmetry leaves distinct, and misses further points near the edges by about 1 meV.", "Each mass is that of one parabolic band with as many electrons and the same conductivity or Seebeck coefficient. Those are of the electrons alone, and count the undoped crystal's own among them.", "The values without an axis are for grains of all orientations side by side.", "While one sign of carrier conducts, the coefficient depends on how the relaxation time changes with energy, and not on its length. The second set of values has scattering in proportion to the density of states, which in doped crystals missed measurements by more, nearly always falling short, and sometimes had the wrong sign.", "The highest power factor is sought among the dopings of 10¹⁷ to 10²¹ per cm³ that give the coefficient the carriers' own sign, and leave the Fermi level within 0.5 eV of the gap.", "Doping only moves the Fermi level in the static crystal's bands, which is crude at 10²¹ per cm³. Phonon drag and polarons are left out, and whether the crystal can be so doped or so heated isn't calculated."], "caution": "Some of these results are doubtful; see the notes after them.", "structure": {"cell": {"a": 3.75, "c": 23.481}, "sites": [["Ge", "6c", 0, 0, 0.2079], ["Se", "6c", 0, 0, 0.4017]], "relaxed_in": "r²SCAN+rVV10", "starting_structure": "a calculated one from the Alexandria database"}, "values": {"net_doping_per_cm3": [1e+18, 1e+19, 1e+20, 1e+21], "seebeck_coefficient_microvolt_per_K": {"300 K": [-115, -187, -144, -39], "600 K": [-92, -113, -182, -77], "900 K": [-83, -93, -161, -110]}, "seebeck_coefficient_with_scattering_by_density_of_states_microvolt_per_K": {"300 K": [12, -70, -98, -17], "600 K": [48, 32, -84, -37], "900 K": [51, 46, -17, -53]}, "seebeck_coefficient_by_axis_microvolt_per_K": {"a": {"300 K": [-159, -215, -147, -41], "600 K": [-117, -138, -193, -81], "900 K": [-101, -112, -176, -113]}, "c": {"300 K": [-15, -108, -132, -27], "600 K": [-19, -39, -141, -56], "900 K": [-21, -30, -100, -89]}}, "conductivity_over_relaxation_time_1e18_per_ohm_m_s": {"300 K": [1.3, 1.7, 9.0, 76], "600 K": [5.1, 5.3, 10, 75], "900 K": [9.9, 10, 13, 72]}, "conductivity_over_relaxation_time_by_axis_1e18_per_ohm_m_s": {"a": {"300 K": [1.4, 1.9, 11, 97], "600 K": [5.6, 5.9, 12, 95], "900 K": [11, 12, 16, 92]}, "c": {"300 K": [1.2, 1.3, 5.7, 35], "600 K": [4.0, 4.0, 6.1, 33], "900 K": [6.9, 6.9, 7.9, 31]}}, "undoped_seebeck_coefficient_microvolt_per_K": {"300 K": -104, "600 K": -89, "900 K": -81}, "undoped_seebeck_coefficient_with_scattering_by_density_of_states_microvolt_per_K": {"300 K": 23, "600 K": 49, "900 K": 52}, "undoped_seebeck_coefficient_by_axis_microvolt_per_K": {"a": {"300 K": -149, "600 K": -115, "900 K": -100}, "c": {"300 K": -3, "600 K": -17, "900 K": -20}}, "undoped_conductivity_over_relaxation_time_1e18_per_ohm_m_s": {"300 K": 1.3, "600 K": 5.0, "900 K": 9.9}, "undoped_conductivity_over_relaxation_time_by_axis_1e18_per_ohm_m_s": {"a": {"300 K": 1.4, "600 K": 5.6, "900 K": 11}, "c": {"300 K": 1.2, "600 K": 4.0, "900 K": 6.9}}, "undoped_carriers_of_each_sign_per_cm3": {"300 K": 8.7e+18, "600 K": 3.4e+19, "900 K": 6.9e+19}, "fermi_level_above_the_conduction_band_bottom_eV": {"300 K": [-0.03, -0.02, 0.05, 0.27], "600 K": [-0.05, -0.04, 0.02, 0.25], "900 K": [-0.07, -0.07, -0.01, 0.24]}, "conductivity_mass_in_electron_masses": {"300 K": [0.3, 0.31, 0.31, 0.37], "600 K": [0.33, 0.33, 0.33, 0.38], "900 K": [0.35, 0.35, 0.35, 0.39]}, "seebeck_mass_in_electron_masses": {"300 K": [1.2, 1.2, 1.3, 1.3], "600 K": [1.3, 1.3, 1.3, 1.3], "900 K": [1.3, 1.3, 1.3, 1.4]}, "highest_power_factor_over_relaxation_time_1e10_W_per_m_K2_s": {"300 K": 19, "600 K": 49, "900 K": 87}, "doping_at_that_power_factor_per_cm3": {"300 K": 1e+20, "600 K": 4e+20, "900 K": 8e+20}, "seebeck_coefficient_at_that_power_factor_microvolt_per_K": {"300 K": -125, "600 K": -126, "900 K": -120}, "gap_of_these_bands_eV": 0.06}, "ground_state": {"method": "r²SCAN+rVV10", "program": "dft", "energy_above_hull_meV_per_atom": 0, "magnetic_order": "none"}, "notes_on_the_results": {"notes": ["The undoped crystal's own electrons and holes change the coefficient by 10 μV/K or more up to 10¹⁹ per cm³ at 300 K, up to 10²⁰ at 600 K and up to 10²⁰ at 900 K, and the second set's often at heavier doping and lower temperature too. Those values hang on the gap, and on giving electrons and holes the same relaxation time. r²SCAN usually makes a gap too narrow. HSE06 gives these bands a gap of 0.19 eV.", "The bands have a gap of 0.06 eV, against a gap of 0.06 eV without spin–orbit coupling. A narrow gap or an overlap can change much with the method, and these results with it.", "Within 0.3 eV of their bottom, the conduction bands have minima at a point near k = (0.42, 0, 0.93) (6 valleys) and at Γ (one valley, 0.25 eV higher). Here k is in the reciprocal axes of the conventional cell. Valleys with a barrier of under 15 meV between them count as one.", "If the real crystal has a gap, even HSE06 may leave it too narrow or closed, since the structure was relaxed without one, which can move the bonds that set it.", "The undoped values hang on the gap, and the coefficient above all on the assumption that electrons and holes have the same relaxation time. At 300, 600 and 900 K the two sets disagree even in its sign, so the bands alone don't settle it.", "The remaining notes are on the crystal's structure and ground state.", "The ground state's bands, in r²SCAN+rVV10, touch or overlap only slightly, and that functional can close a real gap."]}, "run_times": {"this_property": ["r²SCAN single point, 2 runs (4 atoms): 5 s (100 k-points) and 14 s (2,700 k-points) on 4 vCPUs (AMD EPYC).", "r²SCAN single point with band energies, 4 runs (4 atoms, 512 k-points): from 6 s (bands at 19 k-points) to 12 s (bands at 16 k-points) on 4 vCPUs (AMD EPYC), summing to 37 s.", "r²SCAN+SOC single point with band energies, 3 runs (4 atoms, 675 k-points): from 9 s (bands at 249 k-points) to 13 s (bands at 144 k-points) on 16 vCPUs, summing to 33 s.", "BoltzTraP2, band interpolation and Boltzmann transport (4 atoms, 4 bands, 407 irreducible k-points): 5 s on 4 vCPUs (AMD EPYC).", "BoltzTraP2, band interpolation and search for valleys (4 atoms, 4 bands, 407 irreducible k-points): 5 s on 4 vCPUs (AMD EPYC).", "Together these used 13 vCPU-minutes."]}}